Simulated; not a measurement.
{"formula": "K3PuCl6", "space_group": "R-3", "property": "effective masses", "method": {"name": "r²SCAN+rVV10 without spin–orbit coupling or phonons, as the bare bands' conductivity masses, averaged over each edge's carriers at 300 K", "program": "The DFT code and BoltzTraP2 26.3.1"}, "notes": ["A carrier's mass is the harmonic mean over directions.", "The distance to the next band is the least at one k-point, among the states within 0.1 eV of the edge.", "The masses are averaged over magnetic domains.", "A density-of-states mass is that of one band with both spins which would hold as many carriers.", "The moments are held in their order, which a real crystal may have lost at 300 K. Another order, even of nearly the same energy, can halve or double a heavy mass.", "Values are capped at 50 mₑ. A heavier mass is only rough, and the interpolation's noise can make it far too light.", "In reality an actinide's 5f bands are much changed by spin–orbit coupling and by correlation, which are left out, so the figures for any edge that is made of them are only a rough guide.", "Coordinates of k are in the reciprocal axes of the conventional cell.", "The remaining notes are on the crystal's structure and ground state.", "A partly filled 5f shell has several states in r²SCAN, and a calculation can end in one that is up to 0.1 eV per atom above the lowest, with another gap and another ranking of the magnetic orders.", "r²SCAN puts the filled 5f levels of plutonium too high and the empty ones too low, so the real gap may be much wider than r²SCAN's, as it was by 1.5 to 2 eV in our tests of three dioxides.", "With spin–orbit coupling a gap in r²SCAN+rVV10 is usually too narrow, so it needn't be nearer the real one than the gap without.", "r²SCAN+rVV10 can choose the wrong magnetic order, or give one to a crystal that really has none."], "caution": "Some of these results are doubtful; see the notes after them.", "structure": {"cell": {"a": 12.527, "c": 14.996}, "sites": [["K", "18f", 0.0483, 0.2708, 0.2048], ["Pu", "3a", 0, 0, 0], ["Pu", "3b", 0, 0, 0.5], ["Cl", "18f", 0.0178, 0.1921, 0.4021], ["Cl", "18f", 0.0317, 0.1864, 0.8899]], "relaxed_in": "r²SCAN+rVV10", "starting_structure": "a calculated one from the Alexandria database"}, "values": {"electron_mass_mₑ": "over 50", "electron_masses_by_direction_mₑ": {"in the ab plane": "over 50", "along c": "over 50"}, "electron_density_of_states_mass_mₑ": 14, "effective_density_of_conduction_states_at_300_K_per_cm3": 1.2e+21, "conduction_bottom_at": "zone-boundary point k = (0.5, 0.5, 0)", "distance_to_the_next_conduction_band_of_its_spin_eV": 0.04, "distance_to_the_conduction_bottom_of_the_other_spin_eV": 1.66, "hole_mass_mₑ": "over 50", "hole_density_of_states_mass_mₑ": 15, "effective_density_of_valence_states_at_300_K_per_cm3": 1.4e+21, "valence_top_at": "zone-boundary point k = (0.5, 0.5, 0)", "distance_to_the_next_valence_band_of_its_spin_eV": 0.09, "distance_to_the_valence_top_of_the_other_spin_eV": 2.77}, "ground_state": {"method": "r²SCAN+rVV10", "program": "dft", "energy_above_hull_meV_per_atom": 54, "magnetic_order": "ferromagnetic", "kind_of_order_is_decided_in_this_method": false}, "notes_on_the_results": {"notes": ["Electrons, whose edge lies at the zone-boundary point k = (0.5, 0.5, 0): 280 mₑ in the ab plane and 300 along c, with a harmonic mean of 280. Their density-of-states mass, that of one band with both spins which would hold as many carriers as all their valleys do, is 13.5 mₑ. At the edge's own wavevector, the next band of its spin lies 0.06 eV higher. Among the states within 0.1 eV of the edge, that vertical distance falls to about 0.04 eV. The other spin's edge lies about 1.66 eV higher.", "The valence band comes within 0.02 eV of its top at the zone-boundary point k = (0.5, 0.5, 0) too.", "Holes, whose edge lies at the zone-boundary point k = (0.5, 0.5, 0): 30000 mₑ in all directions. Their band comes within 0.02 eV of that edge at the zone-boundary point k = (0.5, 0.5, 0), where the gap counts as direct. Their density-of-states mass, that of one band with both spins which would hold as many carriers as all their valleys do, is 14.9 mₑ. At the edge's own wavevector, the next band of its spin lies 0.10 eV lower. Among the states within 0.1 eV of the edge, that vertical distance falls to about 0.09 eV. The other spin's edge lies about 2.77 eV lower.", "The gap of these bands, 1.05 eV, is well under HSE06's, 3.66, so their edges may be other states than the real ones, or have other shapes.", "The remaining notes are on the crystal's structure and ground state.", "The ground state's moments on plutonium are the spins alone, without the orbital moments that spin–orbit coupling brings. The real moments on plutonium, and their order, may be quite different, or they may vanish.", "The magnetic order is undecided, since the lowest states are too close to rank with confidence.", "A distortion to a lower symmetry strains the crystal by up to 0.2% and shifts atoms by up to 0.01 Å, which is averaged out in the structure that is given."], "on_the_method": {"known_error": "We have no test on magnets or on bands as narrow as its electrons' and holes', whose masses depend strongly on the functional, and whose real carriers often hop as small polarons."}}, "run_times": {"this_property": ["r²SCAN+rVV10 single point with band energies, 5 runs (20 atoms, 54 k-points, spin-polarised): from 4.0 min (bands at 46 k-points) to 12 min (bands at 320 k-points) on 16 vCPUs (Intel Xeon), summing to 37 min.", "BoltzTraP2, band interpolation and Boltzmann transport (20 atoms, 10 bands, 46 irreducible k-points): 4 s on 4 vCPUs (AMD EPYC).", "Together these used 9.8 vCPU-hours."]}}